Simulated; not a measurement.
{"formula": "ScN", "space_group": "Fm-3m", "property": "point defect", "of": {"defect": "Al on Sc's site"}, "method": {"name": "HSE06 supercell at one k-point, with the atoms relaxed from where r²SCAN left them after a search in PBEsol, and corrected for its size, with r²SCAN's changes of energy in a larger supercell of 128 atoms", "program": "VASP 6.6.1, with our DFT code for the band gap and the permittivities, and pydefect 0.10.1 for the correction", "known_error": "This sort of defect wasn't checked systematically, but donors' levels deeper than 0.1 eV were 0.3 eV from measured ones on average, and anion vacancies' 0.5 eV; those tests had no larger supercell and no relaxation in the hybrid."}, "notes": ["An electron that might trap itself beside it wasn't sought. Only the nearest neighbours are listed, so longer bonds may be left out."], "caution": "The crystal's structure or ground state is in some doubt; see the notes after the results.", "values": {"host_band_gap_eV": 0.92, "stable_charges": [0], "transition_levels": []}, "structure": {"cell": {"a": 4.498}, "sites": [["Sc", "4a", 0, 0, 0], ["N", "4b", 0.5, 0.5, 0.5]], "relaxed_in": "r²SCAN", "starting_structure": "a measured one from the Crystallography Open Database"}, "ground_state": {"method": "r²SCAN", "program": "our DFT code", "energy_above_hull_meV_per_atom": 0, "magnetic_order": "none"}, "notes_on_the_results": {"notes": ["Charges from +2 to −2 were calculated, in a supercell of 54 atoms whose images lie 9.5 Å apart. There, at one mean-value k-point, away from Γ, VASP relaxed 13 defect structures with PBEsol, and then, with r²SCAN, the best at each charge that the defect held. A relaxation stops, often at its first step in the second functional, once it is predicted to gain under 4 meV more in the first or 8 meV in the second, and that gain is counted. One that runs out of steps may have up to 50 meV left. The size correction (after Kumagai and Oba) uses a static permittivity of 50.", "VASP then relaxed the perfect cell and two of the defect's structures in HSE06, on the same lattice. The perfect cell's atoms hardly moved. The valence-band top is the perfect cell's highest level, moved by r²SCAN's step from its k-point to the true top, and the gap of 0.9 eV is HSE06's by our DFT code.", "With r²SCAN, VASP also relaxed the states that are stable or nearly so in a larger supercell, of 128 atoms whose images lie 12.7 Å apart, and corrected them likewise. That changed their energies by −0.04 eV at 0. HSE06 wasn't run in that cell, and its energies at those charges are given the same changes.", "The defect is neutral at every Fermi level, with no level found in the gap. No positive state was found to be stable in the gap. No negative state was found to be stable in the gap.", "Counting from the valence-band top, the study from r²SCAN's energies, in the same gap, has no level in the gap.", "At a charge of 0, it has 6 N at 2.18 to 2.21 Å, where Sc had 6 N at 2.25 Å.", "The defect's own relaxation in HSE06 gained 0.02 eV at +2 and 0.00 eV at 0.", "The remaining notes are on the crystal's structure and ground state.", "In r²SCAN, a gap as narrow as this crystal's is often half the real one, or less."]}, "run_times": {"this_property": ["Our DFT code, r²SCAN single point (2 atoms, 7×7×7 k-mesh): 4 s on 4 vCPUs (AMD EPYC).", "Our DFT code, HSE06 single point with band energies (2 atoms, 9×9×9 k-mesh, bands at 1 k-point): 7 s on 16 vCPUs (AMD EPYC).", "Our DFT code, r²SCAN single point with band energies (2 atoms, 9×9×9 k-mesh, bands at 4 k-points): 3 s on 4 vCPUs (AMD EPYC).", "Our DFT code, r²SCAN DFPT Γ-point phonons, permittivity and Born charges with their ground state (2 atoms, 10×10×10 k-mesh, 14×14×14 k-mesh for the density and further k-points of its own for the field's response): 13 s on 4 vCPUs (AMD EPYC).", "pydefect, finite-size charge corrections, 15 runs: 2 to 3 s each on 4 vCPUs (AMD EPYC), summing to 32 s.", "Its runs, timed or not, include those on the perfect crystal, and the semilocal search for the defect's structures."]}}